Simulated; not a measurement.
{"material": "amorphous SiO₂/largely crystalline HfO₂ with an oxide layer of 75% Mo and 25% Ge", "family": "dipole layers between amorphous silica and largely crystalline hafnia", "design": {"dopant": "Ge", "codopant": "Mo", "share": 75}, "added_cations_1e14_per_cm2": {"Ge": 1.81, "Mo": 5.44}, "method": "Learned potentials made this structure. NEP89 quenched the two films, and PET-MAD relaxed them, and then, with every mass set to 25 u, melted the middle of the stack at 5000 K, held it at 3200 K for 4.5 ps, cooled it to 1400 K in 9 ps and then to 100 K, and relaxed it. r²SCAN at 500 eV (PAW, Γ point, dipole correction) then relaxed it for up to 12 steps, towards 0.12 eV/Å. Atoms tagged 0 stayed where the potentials put them, and those tagged 2 moved as one body. The undoped stacks' and crystalline oxides' values were calculated beforehand in the DFT code, with the same PAW files. A threshold shift is the vacuum step of a blank, which is the same stack with a layer of HfO₂, less this stack's.", "check_against_measurements": "This method missed its check: for six elements, differences between mean shifts were 0.32 V off, where 0.25 was allowed and predicting no change gives 0.44. That supports a large change's direction, and not its size. The other quantities are unchecked. No measured shift was compared for Ge. No measured shift was compared for Mo.", "limits": "There is no silicon channel, gate metal or fixed charge, and the layer was put at the interface by hand. The potentials have no explicit long-range electrostatics. PET-MAD's energies favour large dipoles more than r²SCAN's do, so it probably exaggerates differences between layers. The slab's free faces can set its gap. The melt's height is fixed by an assumed volume for each oxide, which the added thickness mostly repeats.", "note": "This is one small glass. Its step scatters from glass to glass by 0.6 to 1.2 V, depending on the layer, so only the mean of many is a prediction. A state's shares are as the DFT code divides it among the atoms, and another division would give other shares.", "zero_of_the_shifts": "The blank only adds HfO₂ to HfO₂, which should shift nothing, yet its vacuum step lies 0.26 ± 0.05 V from that of the stack with no layer, for an unknown cause. So the zero of these shifts is unsure by about that much, and those from the blank were mostly more negative than the measured ones. This layer's mean shift is negative from the blank and positive from the stack with no layer, so the calculation doesn't show which way it moves a threshold.", "threshold_shift_of_all_cells_V": {"mean": -0.179, "standard_error": 0.084, "cells": 123, "mean_from_the_stack_with_no_layer": 0.086}, "r2SCAN": {"vacuum_step_hafnia_less_silica_eV": -0.257, "slab_gap_eV": 2.054, "highest_filled_state_shares": {"O": 0.97, "Si": 0.0, "Hf": 0.01, "Mo": 0.02, "Ge": 0.0}, "lowest_empty_state_shares": {"O": 0.41, "Si": 0.01, "Hf": 0.0, "Mo": 0.57, "Ge": 0.0}, "threshold_shift_V": -1.166, "largest_force_left_eV_per_angstrom": 0.086, "dopants": {"Ge": {"effective_coordination_number": 4.43, "oxygen_bond_angstrom": 1.794, "share_of_its_oxygens_on_Si": 0.0, "share_of_its_oxygens_on_Hf": 0.78}, "Mo": {"effective_coordination_number": 3.64, "oxygen_bond_angstrom": 1.757, "share_of_its_oxygens_on_Si": 0.25, "share_of_its_oxygens_on_Hf": 0.29}}, "Si_O_Si_bridges": 45, "oxygens_on_one_Si": 6, "O_O_bonds": 0}, "structure_from_the_learned_potentials": {"cell_angstrom": [10.5, 10.5, 31.0], "elements": "O O Si O O O O O O Si Si O Si Si Si O O O Si O O O Si O O O Si Si O O Si O O O Si O Si O O Si O O O O O Si O Si O Si Si O O Si Si Si O O O O O Si O O O O Si Si O O O O Hf Hf O Hf O O Hf O Hf O O Hf Hf O Hf O Hf O O O O O O Hf O O O O O Hf O Hf O O Hf Hf O O Hf O O O O O O O O O Hf O O O O Hf O O Hf Hf Hf O O Hf O Hf Hf O O O O O Hf O O Mo Mo O O Mo O O O O O Mo O O O Mo O O O O O O O O Mo O O Ge O Ge", "tags": "100001000111110101000100000111101001000111011101100111001001000100101010111212121111222121222211111122111121212122212122121122121111222222221122111111111111111111111111111111", "positions_angstrom": [[5.103, 4.278, 10.376], [2.27, 1.735, 8.656], [4.449, 5.534, 6.458], [8.019, 7.15, 5.466], [8.524, 3.012, 6.69], [0.685, 4.446, 10.603], [5.318, 6.712, 5.718], [0.569, 9.319, 8.906], [6.514, 10.289, 7.956], [2.785, 0.742, 9.821], [0.987, 7.253, 12.128], [5.916, 8.673, 10.092], [0.092, 2.175, 12.771], [1.635, 10.294, 12.357], [6.81, 8.898, 8.773], [1.322, 2.659, 16.794], [5.598, 1.404, 6.093], [8.335, 9.046, 9.384], [6.651, 0.181, 6.358], [6.735, 7.722, 7.664], [9.37, 0.597, 8.109], [3.209, 10.38, 12.776], [8.494, 4.187, 7.803], [1.124, 5.967, 8.581], [9.398, 8.479, 7.157], [2.342, 7.92, 7.435], [1.857, 1.486, 7.068], [9.783, 3.664, 10.434], [3.991, 1.347, 10.72], [0.844, 6.422, 13.536], [7.71, 5.426, 12.065], [7.057, 4.287, 8.503], [3.514, 4.725, 12.367], [2.818, 5.676, 6.364], [5.484, 4.293, 8.848], [1.36, 3.179, 12.894], [4.62, 2.615, 6.591], [8.17, 0.663, 5.921], [8.886, 5.684, 7.387], [6.085, 7.739, 11.402], [1.134, 8.788, 12.487], [7.449, 6.843, 11.341], [1.88, 10.378, 6.836], [4.836, 6.724, 11.393], [9.949, 2.296, 11.285], [0.965, 5.97, 10.173], [4.791, 5.529, 8.054], [2.864, 3.582, 13.273], [6.088, 8.513, 12.811], [1.972, 9.331, 8.07], [1.638, 6.504, 7.115], [8.511, 4.44, 11.08], [0.569, 0.703, 13.166], [4.901, 5.153, 11.704], [9.27, 1.555, 6.786], [6.573, 7.714, 6.044], [10.316, 6.863, 11.011], [0.367, 1.914, 6.509], [4.869, 4.063, 5.858], [5.782, 0.795, 12.549], [4.868, 2.918, 8.192], [9.285, 6.987, 6.504], [3.149, 9.836, 9.062], [6.263, 4.84, 12.55], [9.59, 3.572, 8.831], [6.321, 9.27, 5.571], [4.217, 1.077, 12.312], [9.541, 9.507, 8.413], [1.583, 0.422, 10.863], [3.066, 2.214, 6.271], [2.143, 6.657, 11.09], [0.346, 6.641, 6.113], [4.911, 4.386, 21.468], [8.489, 4.206, 21.402], [10.33, 5.648, 21.659], [3.154, 0.723, 23.997], [6.661, 8.408, 21.758], [8.404, 9.815, 23.518], [4.926, 9.659, 21.387], [6.653, 7.41, 25.532], [1.361, 9.344, 21.406], [4.894, 0.737, 19.97], [6.6, 5.663, 21.957], [6.828, 1.58, 19.941], [10.154, 5.971, 24.008], [3.15, 4.597, 25.482], [8.407, 3.306, 25.105], [6.565, 3.22, 21.159], [4.905, 8.558, 25.102], [8.3, 8.115, 19.784], [1.405, 7.087, 23.716], [4.903, 1.842, 23.711], [4.904, 7.089, 23.714], [3.152, 9.847, 25.465], [3.814, 7.119, 17.929], [8.341, 9.494, 21.412], [10.274, 5.214, 18.604], [4.189, 2.028, 16.208], [10.077, 8.413, 21.533], [9.876, 0.504, 21.869], [10.152, 7.409, 25.531], [3.154, 5.97, 24.008], [3.146, 0.436, 21.827], [1.505, 4.387, 21.408], [8.075, 0.013, 19.586], [7.743, 9.275, 16.856], [6.653, 5.973, 24.005], [2.981, 1.55, 20.049], [10.158, 2.157, 25.525], [2.102, 0.238, 15.447], [8.404, 8.561, 25.103], [2.744, 0.448, 18.191], [8.409, 4.565, 23.525], [1.408, 1.841, 23.706], [1.4, 9.813, 23.518], [6.712, 0.482, 21.819], [6.656, 9.853, 25.474], [3.199, 8.45, 21.602], [4.909, 9.814, 23.519], [10.159, 4.599, 25.483], [10.006, 6.881, 19.761], [3.154, 2.153, 25.532], [3.281, 3.14, 21.356], [2.166, 5.3, 19.675], [4.9, 4.563, 23.526], [4.903, 3.306, 25.107], [5.009, 8.249, 19.917], [6.654, 4.6, 25.476], [1.348, 4.279, 18.161], [3.31, 7.031, 20.068], [6.634, 6.937, 20.274], [3.171, 5.736, 21.899], [8.403, 7.09, 23.714], [10.156, 0.722, 23.998], [6.654, 2.16, 25.528], [1.404, 8.557, 25.103], [6.654, 0.724, 24.0], [3.156, 7.407, 25.534], [10.153, 9.851, 25.473], [8.405, 1.841, 23.712], [8.265, 5.611, 20.081], [10.345, 3.141, 21.887], [1.407, 3.306, 25.104], [1.404, 4.562, 23.523], [10.436, 4.868, 15.52], [5.262, 6.463, 17.13], [8.927, 9.432, 18.054], [6.287, 2.494, 18.253], [1.852, 5.842, 16.79], [1.944, 5.944, 15.039], [5.675, 10.221, 15.245], [3.467, 3.067, 18.571], [10.016, 7.963, 18.003], [5.007, 4.648, 16.766], [3.067, 7.154, 14.803], [2.53, 1.313, 16.667], [1.128, 0.516, 20.203], [5.579, 7.205, 15.646], [9.96, 0.216, 17.595], [9.038, 4.262, 14.723], [1.13, 2.905, 19.785], [8.139, 10.353, 13.992], [9.451, 2.696, 13.834], [7.833, 3.997, 15.854], [2.75, 4.312, 14.731], [1.431, 7.844, 19.936], [6.671, 6.743, 18.137], [8.779, 2.496, 20.097], [6.49, 10.063, 13.787], [8.554, 5.529, 13.466], [3.847, 2.334, 13.255], [10.342, 1.796, 20.672], [4.975, 5.621, 19.932], [4.866, 3.069, 17.499]]}, "structure_after_r2SCAN": {"cell_angstrom": [10.5, 10.5, 31.0], "elements": "O O Si O O O O O O Si Si O Si Si Si O O O Si O O O Si O O O Si Si O O Si O O O Si O Si O O Si O O O O O Si O Si O Si Si O O Si Si Si O O O O O Si O O O O Si Si O O O O Hf Hf O Hf O O Hf O Hf O O Hf Hf O Hf O Hf O O O O O O Hf O O O O O Hf O Hf O O Hf Hf O O Hf O O O O O O O O O Hf O O O O Hf O O Hf Hf Hf O O Hf O Hf Hf O O O O O Hf O O Mo Mo O O Mo O O O O O Mo O O O Mo O O O O O O O O Mo O O Ge O Ge", "tags": "100001000111110101000100000111101001000111011101100111001001000100101010111212121111222121222211111122111121212122212122121122121111222222221122111111111111111111111111111111", "positions_angstrom": [[5.122, 4.369, 10.384], [2.27, 1.735, 8.656], [4.449, 5.534, 6.458], [8.019, 7.15, 5.466], [8.524, 3.012, 6.69], [0.768, 4.41, 10.567], [5.318, 6.712, 5.718], [0.569, 9.319, 8.906], [6.514, 10.289, 7.956], [2.814, 0.754, 9.816], [1.219, 7.234, 12.135], [5.957, 8.638, 10.113], [0.267, 2.181, 12.789], [1.765, 10.31, 12.363], [6.81, 8.898, 8.773], [1.769, 3.503, 17.391], [5.598, 1.404, 6.093], [8.336, 9.054, 9.379], [6.651, 0.181, 6.358], [6.735, 7.722, 7.664], [9.37, 0.597, 8.109], [3.346, 10.425, 12.751], [8.494, 4.187, 7.803], [1.124, 5.967, 8.581], [9.398, 8.479, 7.157], [2.342, 7.92, 7.435], [1.857, 1.486, 7.068], [9.856, 3.635, 10.436], [4.024, 1.394, 10.678], [1.196, 6.474, 13.578], [7.847, 5.426, 12.086], [7.057, 4.287, 8.503], [3.669, 4.738, 12.501], [2.818, 5.676, 6.364], [5.484, 4.293, 8.848], [1.617, 3.081, 12.764], [4.62, 2.615, 6.591], [8.17, 0.663, 5.921], [8.886, 5.684, 7.387], [6.226, 7.759, 11.458], [1.339, 8.781, 12.45], [7.552, 6.818, 11.316], [1.88, 10.378, 6.836], [4.96, 6.771, 11.579], [10.049, 2.289, 11.325], [1.055, 5.942, 10.185], [4.791, 5.529, 8.054], [3.045, 3.522, 13.334], [6.391, 8.587, 12.827], [1.972, 9.331, 8.07], [1.638, 6.504, 7.115], [8.61, 4.431, 11.085], [0.708, 0.692, 13.21], [5.02, 5.179, 11.775], [9.27, 1.555, 6.786], [6.573, 7.714, 6.044], [10.475, 6.837, 11.1], [0.367, 1.914, 6.509], [4.869, 4.063, 5.858], [5.937, 0.795, 12.323], [4.868, 2.918, 8.192], [9.285, 6.987, 6.504], [3.149, 9.836, 9.062], [6.407, 4.814, 12.553], [9.59, 3.572, 8.831], [6.321, 9.27, 5.571], [4.356, 1.106, 12.252], [9.541, 9.507, 8.413], [1.637, 0.431, 10.873], [3.066, 2.214, 6.271], [2.3, 6.6, 11.031], [0.346, 6.641, 6.113], [5.392, 5.306, 21.985], [8.967, 5.17, 21.903], [10.797, 6.567, 22.122], [3.638, 1.649, 24.508], [7.121, 9.322, 22.239], [8.888, 10.74, 24.03], [5.392, 10.567, 21.894], [7.136, 8.335, 26.043], [1.84, 10.276, 21.93], [5.369, 1.658, 20.489], [7.11, 6.586, 22.443], [7.302, 2.513, 20.477], [10.637, 6.896, 24.52], [3.634, 5.522, 25.993], [8.891, 4.232, 25.616], [7.039, 4.152, 21.663], [5.389, 9.483, 25.614], [8.757, 9.05, 20.267], [1.889, 8.012, 24.227], [5.386, 2.767, 24.223], [5.388, 8.014, 24.225], [3.635, 10.773, 25.976], [4.086, 7.872, 18.45], [8.811, 10.412, 21.928], [10.837, 6.256, 18.972], [4.677, 2.874, 16.697], [10.546, 9.347, 22.032], [10.342, 1.435, 22.375], [10.636, 8.334, 26.042], [3.638, 6.896, 24.52], [3.61, 1.351, 22.323], [1.981, 5.307, 21.926], [8.554, 0.954, 20.105], [8.169, 10.25, 17.354], [7.137, 6.899, 24.517], [3.46, 2.464, 20.543], [10.641, 3.082, 26.036], [2.504, 1.18, 15.907], [8.888, 9.486, 25.615], [3.217, 1.326, 18.681], [8.893, 5.491, 24.037], [1.892, 2.766, 24.218], [1.883, 10.738, 24.029], [7.191, 1.404, 22.327], [7.14, 10.778, 25.986], [3.673, 9.369, 22.145], [5.393, 10.739, 24.03], [10.642, 5.524, 25.994], [10.484, 7.843, 20.217], [3.638, 3.079, 26.043], [3.762, 4.063, 21.828], [2.64, 6.208, 20.19], [5.383, 5.488, 24.037], [5.387, 4.232, 25.618], [5.45, 9.163, 20.407], [7.138, 5.525, 25.988], [1.854, 5.19, 18.665], [3.764, 7.937, 20.615], [7.105, 7.857, 20.74], [3.653, 6.653, 22.412], [8.886, 8.015, 24.226], [10.64, 1.647, 24.51], [7.138, 3.085, 26.039], [1.888, 9.482, 25.614], [7.138, 1.649, 24.511], [3.64, 8.332, 26.046], [10.637, 10.776, 25.985], [8.889, 2.766, 24.223], [8.754, 6.534, 20.527], [10.834, 4.063, 22.421], [1.89, 4.231, 25.616], [1.888, 5.487, 24.035], [10.649, 5.101, 15.586], [5.574, 7.322, 17.642], [9.357, 10.428, 18.545], [6.774, 3.373, 18.753], [2.26, 6.217, 16.769], [2.325, 5.952, 15.045], [5.989, 10.572, 15.1], [3.952, 3.963, 19.051], [10.496, 8.999, 18.512], [5.492, 5.493, 17.236], [3.672, 6.823, 14.591], [2.985, 2.2, 17.163], [1.601, 1.462, 20.72], [5.72, 8.065, 16.137], [10.342, 1.24, 18.065], [9.304, 4.401, 14.782], [1.577, 3.863, 20.284], [8.396, 10.622, 13.798], [9.755, 2.832, 13.896], [8.102, 4.11, 15.906], [2.789, 4.164, 14.818], [1.907, 8.778, 20.465], [7.009, 7.719, 18.581], [9.249, 3.438, 20.625], [6.759, 10.248, 13.651], [8.733, 5.577, 13.45], [4.111, 2.339, 13.261], [10.809, 2.736, 21.191], [5.45, 6.525, 20.441], [5.352, 3.918, 17.982]]}, "run_times": ["melt and quench of 2 cells with the learned potential PET-MAD, 64 runs (174 atoms): 3,781 to 7,024 s each on 4 vCPUs (AMD EPYC, Intel Xeon).", "r²SCAN relaxation, 128 runs (174 atoms): 132 to 1,080 s each on 16 vCPUs (AMD EPYC, Intel Xeon).", "HSE06 single point, 3 runs (174 atoms): 662 to 1,084 s each on 16 vCPUs (AMD EPYC, Intel Xeon)."]}